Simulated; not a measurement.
{"material": "amorphous Si₇₆Al₂₄ oxide", "family": "silicate glasses and oxynitrides", "design": {"base": "Si", "second": "Al", "second_percent": 24, "third": null, "third_percent": 0, "fourth": null, "fourth_percent": 0, "nitrogen": 0}, "nominal_atomic_percent": {"Al": 8.33, "O": 65.28, "Si": 26.39}, "method": "One cell of this glass, which learned potentials quenched from the melt and DFT then relaxed. One cell's values scatter about the glass's. Springs kept the hot anions from pairing. So fast a quench leaves more disorder than a real glass has, and the composition may really crystallise or unmix. VASP then calculated the cells in r²SCAN+rVV10 at one k-point, without spin. A learned potential proposes how the ions follow a strain or a field, and directions in which it slides are pinned. That can leave one cell's modulus a fifth too high. The moduli are Voigt's averages, an upper bound. Neighbours are counted within 1.32 times the cation's usual distance to its three nearest anions, and their means are over the cations. The mean bond length averages each kind of bond's median. The formation energy is from the elements' crystals and molecules, with no correction. The electrons' responses are plain r²SCAN's. The spectrum is of independent electrons on a finer mesh, with the empty bands raised by HSE06's shift. Tauc's line is fitted where α is 30,000 to 200,000 per cm, and no gap is given where it ends well below the cells' lowest transitions. The index is at 633 nm, from ε∞ in a finite field, with that spectrum's dispersion.", "check_against_measurements": {"summary": "Against measurements on dense films and bulk glasses of oxides and oxynitrides, this method's mean error, and its root-mean-square error in a change, were: density 1% low and 5% (45 cases); Young's modulus 18% low and 21% (29 cases); index 1% high and 3% (34 cases); dielectric constant κ 3% low and 37% (76 cases); Tauc gap 13% low and 23% (31 cases, and 1 with no value). Over amorphous materials of all sorts, they were 1% high and 2% for 50 bond lengths, and 1% high and 13% for 53 coordination numbers. No formation energy or thermal conductivity was compared.", "properties": {"density": {"bar": "met", "least_change_taken_as_resolved": "12%"}, "Young's modulus": {"bar": "missed, with an error in a change of 21% (23% among films), against a bar of 11% and 64% for predicting no change", "least_change_taken_as_resolved": "26%"}, "refractive index": {"bar": "missed, with an error in a change of 4.1% among films, against a bar of 3.5% and 19% for predicting no change", "least_change_taken_as_resolved": "7%"}, "dielectric constant κ": {"bar": "missed, with an error in a change of 37% (45% among films), against a bar of 15% and 90% for predicting no change", "least_change_taken_as_resolved": "57%"}, "Tauc gap": {"bar": "missed, with an error in a change of 23%, against a bar of 9% and 39% for predicting no change", "least_change_taken_as_resolved": "26%"}, "mean bond length": {"bar": "missed, with an error in a change of 2.7% among films, against a bar of 2% and 22% for predicting no change", "least_change_taken_as_resolved": "4%"}, "mean coordination number": {"bar": "missed, with an error in a change of 13% (15% among films), against a bar of 10% and 69% for predicting no change", "least_change_taken_as_resolved": "17%"}}}, "atoms_in_the_cell": {"Al": 8, "O": 64, "Si": 26}, "density_g_per_cm3": 2.371, "youngs_modulus_gpa": 77.917, "mean_coordination": 4.0, "mean_bond_length_angstrom": 1.65, "formation_energy_ev_per_atom": -2.972, "static_dielectric_constant": 4.364, "refractive_index": 1.504, "tauc_gap_ev": 6.679, "bulk_modulus_gpa": 49.719, "shear_modulus_gpa": 31.448, "electronic_dielectric_constant": 2.236, "hse06_gap_between_levels_at_gamma_ev": 6.172, "failures": [], "structure_from_the_learned_potential": {"cubic_cell_side_angstrom": 11.143, "positions_angstrom": {"Al": [[1.675, 5.223, 7.645], [5.232, 9.452, 9.527], [11.004, 10.042, 8.431], [8.712, 6.302, 2.479], [8.551, 8.013, 5.119], [10.743, 7.748, 3.534], [1.083, 1.306, 8.742], [3.835, 10.011, 5.626]], "O": [[2.4, 2.382, 1.637], [10.456, 1.193, 0.601], [10.129, 9.145, 4.501], [9.421, 6.718, 4.164], [11.141, 4.942, 7.618], [2.247, 3.593, 3.996], [9.827, 7.745, 1.971], [0.902, 7.198, 0.617], [2.707, 6.796, 8.081], [2.765, 1.044, 8.652], [3.741, 9.234, 8.642], [4.758, 9.552, 4.299], [8.78, 2.021, 2.726], [8.544, 0.069, 4.489], [5.007, 6.975, 4.057], [7.219, 8.499, 4.192], [11.014, 0.571, 5.087], [2.228, 5.677, 5.993], [4.735, 2.677, 9.145], [6.262, 4.365, 0.289], [5.169, 2.598, 1.901], [7.911, 2.536, 5.191], [3.839, 1.011, 10.991], [1.694, 5.032, 1.919], [10.728, 9.528, 0.364], [0.416, 11.124, 9.781], [3.293, 7.35, 1.497], [2.616, 4.243, 8.714], [10.524, 0.083, 2.737], [0.537, 0.245, 7.405], [1.059, 8.83, 8.143], [4.116, 1.839, 4.342], [5.454, 6.867, 0.048], [5.098, 5.234, 9.225], [6.796, 1.704, 7.404], [1.212, 7.308, 3.208], [3.737, 4.037, 11.14], [6.627, 4.174, 6.877], [4.569, 9.27, 11.099], [4.767, 0.022, 6.527], [8.336, 8.025, 6.81], [9.754, 4.547, 9.796], [1.95, 1.974, 5.99], [0.089, 2.868, 2.563], [6.769, 8.794, 9.018], [9.793, 7.214, 10.476], [7.091, 5.943, 2.81], [7.215, 10.365, 7.114], [7.616, 5.975, 9.934], [3.997, 3.586, 6.196], [3.975, 0.347, 2.299], [9.09, 5.387, 1.054], [1.665, 11.096, 0.959], [5.708, 4.5, 4.507], [4.629, 5.085, 2.247], [9.011, 3.28, 7.53], [2.205, 10.536, 5.456], [4.852, 6.052, 6.523], [3.238, 8.319, 6.341], [0.073, 2.637, 8.852], [5.683, 8.47, 2.086], [5.382, 0.138, 9.006], [6.412, 1.024, 3.484], [9.349, 9.687, 8.518]], "Si": [[2.952, 0.912, 1.179], [7.647, 2.917, 6.761], [7.876, 1.465, 3.978], [4.936, 1.447, 3.016], [6.062, 0.284, 7.402], [1.855, 6.682, 1.844], [5.643, 5.647, 3.375], [6.133, 5.645, 10.415], [7.938, 9.135, 7.929], [9.066, 5.733, 10.625], [1.606, 3.511, 2.507], [3.075, 2.778, 5.127], [1.222, 0.524, 5.942], [10.061, 10.772, 4.221], [3.983, 4.081, 9.514], [5.699, 8.436, 3.696], [0.21, 11.009, 0.253], [4.132, 1.22, 9.433], [3.382, 6.66, 6.462], [10.27, 3.852, 8.428], [4.687, 8.0, 0.911], [4.925, 3.976, 1.112], [5.303, 4.552, 6.062], [2.575, 8.442, 7.982], [10.252, 1.628, 2.162], [10.613, 7.924, 0.515]]}}, "structure_relaxed_by_dft": {"cubic_cell_side_angstrom": 11.132, "positions_angstrom": {"Al": [[1.674, 5.221, 7.628], [5.239, 9.444, 9.533], [10.993, 10.039, 8.422], [8.701, 6.296, 2.483], [8.553, 7.993, 5.116], [10.734, 7.735, 3.537], [1.088, 1.304, 8.719], [3.83, 10.012, 5.617]], "O": [[2.395, 2.375, 1.636], [10.441, 1.193, 0.6], [10.113, 9.128, 4.507], [9.412, 6.701, 4.154], [11.128, 4.957, 7.603], [2.249, 3.597, 3.99], [9.824, 7.736, 1.97], [0.909, 7.201, 0.61], [2.698, 6.788, 8.072], [2.767, 1.035, 8.637], [3.76, 9.212, 8.64], [4.774, 9.557, 4.304], [8.761, 2.004, 2.721], [8.53, 0.067, 4.5], [4.997, 6.976, 4.052], [7.226, 8.483, 4.187], [10.998, 0.578, 5.074], [2.229, 5.679, 5.975], [4.736, 2.672, 9.129], [6.249, 4.366, 0.29], [5.156, 2.59, 1.905], [7.905, 2.543, 5.184], [3.836, 1.013, 10.979], [1.684, 5.026, 1.907], [10.707, 9.523, 0.353], [0.412, 11.126, 9.763], [3.298, 7.338, 1.498], [2.615, 4.239, 8.694], [10.507, 0.07, 2.733], [0.541, 0.236, 7.39], [1.064, 8.829, 8.149], [4.1, 1.831, 4.346], [5.451, 6.874, 0.041], [5.091, 5.233, 9.214], [6.804, 1.689, 7.394], [1.215, 7.306, 3.203], [3.727, 4.023, 11.124], [6.621, 4.166, 6.88], [4.555, 9.282, 11.099], [4.751, 0.036, 6.525], [8.321, 7.995, 6.807], [9.757, 4.543, 9.786], [1.939, 1.981, 5.991], [0.087, 2.856, 2.572], [6.771, 8.774, 9.032], [9.788, 7.207, 10.456], [7.078, 5.939, 2.798], [7.191, 10.326, 7.106], [7.613, 5.968, 9.921], [3.991, 3.588, 6.202], [3.966, 0.335, 2.302], [9.083, 5.39, 1.056], [1.661, 11.075, 0.954], [5.696, 4.5, 4.509], [4.609, 5.077, 2.248], [9.004, 3.281, 7.527], [2.202, 10.533, 5.431], [4.853, 6.058, 6.526], [3.24, 8.323, 6.341], [0.089, 2.64, 8.819], [5.684, 8.467, 2.085], [5.381, 0.134, 9.0], [6.398, 1.021, 3.497], [9.34, 9.679, 8.502]], "Si": [[2.947, 0.905, 1.179], [7.644, 2.913, 6.758], [7.863, 1.461, 3.982], [4.924, 1.439, 3.022], [6.055, 0.276, 7.394], [1.858, 6.674, 1.84], [5.631, 5.641, 3.37], [6.128, 5.646, 10.402], [7.929, 9.108, 7.928], [9.064, 5.725, 10.612], [1.601, 3.507, 2.504], [3.069, 2.783, 5.128], [1.218, 0.53, 5.927], [10.043, 10.757, 4.221], [3.978, 4.075, 9.498], [5.703, 8.434, 3.694], [0.206, 11.001, 0.243], [4.133, 1.214, 9.421], [3.381, 6.663, 6.452], [10.266, 3.857, 8.412], [4.682, 8.002, 0.912], [4.913, 3.966, 1.113], [5.299, 4.552, 6.066], [2.579, 8.437, 7.986], [10.237, 1.621, 2.163], [10.602, 7.919, 0.51]]}}, "run_times": ["melt and quench on the learned potential PET-MAD-S 1.6, 6 runs (98 atoms): 2,923 to 3,448 s each on 4 vCPUs (Intel Xeon).", "r²SCAN+rVV10 relaxation in VASP, 6 runs (98 atoms): 267 to 419 s each on 16 vCPUs (AMD EPYC, Intel Xeon).", "r²SCAN response to a field in VASP, 4 runs (98 atoms): 733 to 1,367 s each on 16 vCPUs (AMD EPYC, Intel Xeon).", "r²SCAN+rVV10 force constants in VASP, 4 runs (98 atoms): 367 to 685 s each on 16 vCPUs (AMD EPYC, Intel Xeon).", "r²SCAN+rVV10 elastic constants in VASP, 6 runs (98 atoms): 720 to 1,055 s each on 16 vCPUs (AMD EPYC, Intel Xeon).", "HSE06 levels in VASP, 4 runs (98 atoms): 103 to 165 s each on 16 vCPUs (AMD EPYC, Intel Xeon).", "r²SCAN optical spectrum in VASP, 4 runs (98 atoms): 388 to 696 s each on 16 vCPUs (AMD EPYC, Intel Xeon).", "r²SCAN response to a field in VASP (again, by damped steps, as the Born charges had missed their sum rule), 3 runs (98 atoms): 892 to 2,773 s each on 16 vCPUs (AMD EPYC, Intel Xeon)."]}